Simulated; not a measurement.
{"formula": "Ni3Pt4Cu", "space_group": "Pmma", "property": "relaxed structure and formation energy", "method": {"name": "r²SCAN", "program": "dft", "known_error": "On magnetic metals in our tests, it missed measured formation enthalpies by 0.08 eV per atom and volumes by 2% on average. Its competing phases and elements may have used any of our builds. Put on one zero, their energies agreed within 0.13 meV per atom in nine of ten, but about one magnetic run in fifty ended in another state."}, "notes": ["A learned potential took the relaxation's first steps, and DFT finished it. No distortion of lower symmetry was looked for, except any that an order of spins or orbitals brings, so the crystal may be unstable against one.", "The values with spin–orbit coupling rest on a further run, with no atom moved and the spins started along c. All the others leave it out.", "The hull is built from a list of measured and predicted phases of these elements, in the same method. Most of those were relaxed by a learned potential and then loosely by DFT, which in a few left the potential's cell as it was.", "In our tests the cohesive energies of 22 transition metals missed by 0.4 eV per atom on average, and a compound carries its elements' errors in proportion.", "The states at the Fermi level are averaged over about 0.1 eV.", "A label such as Ni1 counts that element's sites, in the structure's order.", "The formation energy is relative to ferromagnetic fcc Ni, fcc Pt and fcc Cu.", "Our list of phases has no other structure of this formula, so none was compared.", "r²SCAN can give a metal moments that are too large, or that the real one lacks, and can choose the wrong order."], "values": {"formation_energy_eV_per_atom": -0.112, "energy_above_hull_meV_per_atom": 33, "cohesive_energy_eV_per_atom": 5.18, "band_gap_eV": 0.0, "states_at_fermi_level_per_eV_per_atom": 0.89, "unenhanced_sommerfeld_coefficient_mJ_per_K2_per_mol_of_atoms": 2.1, "density_g_per_cm3": 16.01, "volume_Å3_per_atom": 13.23, "magnetic_order": "ferromagnetic", "kind_of_order_is_decided_in_this_method": true, "net_moment_μB_per_formula_unit": 4.06, "formation_energy_with_spin_orbit_eV_per_atom": -0.102, "band_gap_with_spin_orbit_eV": 0.0, "states_at_fermi_level_with_spin_orbit_per_eV_per_atom": 0.89, "dimensions_of_bonding": 3, "is_polar": false, "nearest_neighbours_Å": {"Ni–Pt": 2.58, "Pt–Cu": 2.62}, "neighbours": {"Ni1": "8 Pt at 2.62 Å, 2 Ni at 2.72 Å and 2 Cu at 2.73 Å [cuboctahedron]", "Ni2": "8 Pt (2 at 2.58, 4 at 2.63 and 2 at 2.65 Å) and 4 Ni (2 at 2.72 and 2 at 2.73 Å) [anticuboctahedron]", "Ni3": "8 Pt (2 at 2.60, 4 at 2.63 and 2 at 2.65 Å), 2 Cu at 2.72 Å and 2 Ni at 2.73 Å [anticuboctahedron]", "Pt1": "6 Ni (2 at 2.62 and 4 at 2.63 Å), 2 Cu at 2.62 Å and 4 Pt (1 at 2.72 and 3 at 2.74 Å) [cuboctahedron]", "Pt2": "6 Ni at 2.58 to 2.65 Å, 2 Cu at 2.62 Å and 4 Pt (1 at 2.71 and 3 at 2.74 Å) [anticuboctahedron]", "Cu": "8 Pt at 2.62 Å and 4 Ni (2 at 2.72 and 2 at 2.73 Å) [cuboctahedron]"}, "lowest_mixture_of_other_formulas": [{"formula": "NiPt", "space_group": "P4/mmm", "share_of_atoms": 0.75, "formation_energy_eV_per_atom": -0.132, "structure_is_from": "the Materials Project"}, {"formula": "PtCu", "space_group": "R-3m", "share_of_atoms": 0.25, "formation_energy_eV_per_atom": -0.184, "structure_is_from": "the Materials Project"}], "energy_above_that_mixture_meV_per_atom": 33}, "structure": {"cell": {"a": 8.667, "b": 5.454, "c": 4.477}, "sites": [["Ni", "2a", 0, 0, 0], ["Ni", "2e", 0.25, 0, 0.3661], ["Ni", "2f", 0.25, 0.5, 0.3676], ["Pt", "4h", 0, 0.249, 0.5], ["Pt", "4k", 0.25, 0.2487, 0.8747], ["Cu", "2b", 0, 0.5, 0]], "relaxed_in": "r²SCAN", "before_relaxation": {"source": "a calculated one from the Alexandria database", "space_group": "Pmma", "cell": {"a": 8.759, "b": 5.487, "c": 4.519}, "sites": [["Ni", "2a", 0, 0, 0], ["Ni", "2e", 0.25, 0, 0.3602], ["Ni", "2f", 0.25, 0.5, 0.3625], ["Pt", "4h", 0, 0.2488, 0.5], ["Pt", "4k", 0.25, 0.2482, 0.8686], ["Cu", "2b", 0, 0.5, 0]]}}, "run_times": {"relaxation_and_ground_state": ["The learned potential PET-OMat, first guess at the structure, which DFT may not use (16 atoms): 8 s on 4 vCPUs (AMD EPYC).", "r²SCAN single point, 2 runs (16 atoms): 44 s (224 k-points, light settings) and 56 s (48 k-points, spin-polarised) on 4 vCPUs (Intel Xeon).", "r²SCAN single point, 30 runs (spin-polarised): from 15 s (16 atoms, 240 k-points, light settings) to 6.2 min (32 atoms, 128 k-points, light settings) on 16 vCPUs, summing to 60 min.", "r²SCAN relaxation, 4 runs (16 atoms, spin-polarised): from 39 s (180 k-points, 5 steps) to 93 s (450 k-points, 4 steps) on 16 vCPUs (Intel Xeon), summing to 4.5 min.", "r²SCAN single point with band energies (16 atoms, 450 k-points, bands at 210 k-points, spin-polarised): 82 s on 16 vCPUs (Intel Xeon).", "r²SCAN single point with density of states (16 atoms, 108 k-points, 864-point k-mesh for the density of states, spin-polarised): 45 s on 16 vCPUs (Intel Xeon).", "r²SCAN+SOC single point with density of states (16 atoms, 108 k-points, 864-point k-mesh for the density of states): 2.8 min on 16 vCPUs (Intel Xeon).", "Together these used 19 vCPU-hours."]}}